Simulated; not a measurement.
{"formula": "Ba2Ni3As4", "space_group": "Fmmm", "property": "electric field gradients and quadrupole couplings", "method": {"name": "r²SCAN", "program": "our DFT code", "known_error": "In our tests on 74 crystals, 83 quadrupole couplings of various elements lay typically 10% from the measured ones, and within 25% four times in five, though small ones can be far off."}, "notes": ["The gradients are for atoms at rest. Vzz is the tensor's principal value of largest size. A coupling is the size of eQVzz/h, for the isotope's tabulated quadrupole moment Q (Stone, IAEA, INDC(NDS)-0833, 2021). A site's number counts its element's sites in the structure's order."], "caution": "Some of these results are doubtful; see the notes after them.", "values": {"sites": {"Ba": {"Vzz_1e21_V_per_m2": -7.49, "asymmetry": 0.94, "isotope": "137Ba", "quadrupole_coupling_size_MHz": 42.8, "highest_NQR_line_MHz": 24.4}, "Ni1": {"Vzz_1e21_V_per_m2": 3.56, "asymmetry": 0.07, "isotope": "61Ni", "quadrupole_coupling_size_MHz": 13.9, "highest_NQR_line_MHz": 6.97}, "Ni2": {"Vzz_1e21_V_per_m2": -4.14, "asymmetry": 0.95, "isotope": "61Ni", "quadrupole_coupling_size_MHz": 16.2, "highest_NQR_line_MHz": 9.26}, "As": {"Vzz_1e21_V_per_m2": -12.3, "asymmetry": 0.02, "Vzz_axis": "along c", "isotope": "75As", "quadrupole_coupling_size_MHz": 92.3, "highest_NQR_line_MHz": 46.1}}}, "structure": {"cell": {"a": 5.809, "b": 9.833, "c": 14.384}, "sites": [["Ba", "8i", 0, 0, 0.3477], ["Ni", "4a", 0, 0, 0], ["Ni", "8e", 0.25, 0.25, 0], ["As", "16m", 0, 0.1651, 0.1141]], "relaxed_in": "r²SCAN", "starting_structure": "a calculated one from the Alexandria database"}, "ground_state": {"method": "r²SCAN", "program": "our DFT code", "energy_above_hull_meV_per_atom": 77, "magnetic_order": "none"}, "notes_on_the_results": {"notes": ["Among the atoms of As, Vzz lies along 2 different directions.", "By Löwdin's projections, As's p orbital along the axis of Vzz holds 1.36 electrons, and the two across it 1.20 each on average. These counts move charge from anions to cations, so they compare only between sites with like neighbours, and to about 0.03 electron. In our tests an imbalance of under 0.2 electron followed the gradient poorly.", "The gradient at Ni1 and Ni2 is less sure than the known error says. In our repeats of gradients over 0.3 × 10²¹ V/m² that passed our other checks, our DFT code's and VASP's sizes differed by over a quarter at 17 of 48 sites of Ni and 12 of 44 of Ir, against 4% of all others.", "At Ba, Ni1 and Ni2, a coarser mesh of k-points may change the gradient by up to a quarter, or by 0.04 × 10²¹ V/m² where it is small.", "Where the asymmetry is near 1, Vzz's sign and axis say little."]}, "run_times": {"this_property": ["Our DFT code, r²SCAN single point with electric field gradients, 2 runs (9 atoms): 26 s (1,920 k-points) and 31 s (980 k-points) on 16 vCPUs.", "Our DFT code, r²SCAN single point (9 atoms, 448 k-points): 46 s on 4 vCPUs (AMD EPYC).", "Together these used 18 vCPU-minutes."]}}